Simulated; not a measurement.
{"step": "SiF4* → SiF3* + F*", "face": "C54-TiSi₂(111)", "about": "Part of a network of reactions for the thermal atomic layer deposition of TiSi2 on itself. The slab was cut from the crystal at rev-vdW-DF2's lattice (a = 4.805, b = 8.267, c = 8.541 Å), and is 6.9 Å thick, with its lowest 42% of atoms held and Si outermost. In rev-vdW-DF2 it had the lowest surface energy of 26 endings of 9 low-index faces that aren't polar, each in its smallest cell, at chemical potentials midway between those of the film's equilibria with its two neighbouring solids. In rev-vdW-DF2's tests of this slab with Cl, CO and an adatom, a finer k-mesh than the energies' moved an energy of adsorption by up to 0.01 eV (1.1%), a wider cell (where the site was the same) by 0.006 eV (0.5%), and more held layers by 0.04 eV (3.5%), where the percentages are of those energies' mean size. The film is taken to be this form of the crystal, though it may grow in another, or be amorphous.", "method": "Plane-wave PAW DFT in our DFT code. rev-vdW-DF2 made the structures and vibrations, from starts that learned potentials proposed, and r²SCAN+rVV10, optB88-vdW and RPBE are single points on those structures. optB88-vdW is close kin to rev-vdW-DF2, so their agreement shows little, and RPBE has no dispersion, so it binds large fragments too weakly. A star marks what is adsorbed. Each fragment is alone in its cell on a clean face, where a film that grows is crowded and rough. Energies are electronic, with no zero-point energy unless they say so. The slab is Ti24Si48, with its lowest 30 atoms held, in a cell of 1.36 nm² by 25 Å, with a dipole correction. Its k-mesh is 2×2 shifted for structures and 3×3 for energies, which are extrapolated from a Gaussian smearing of 0.2 eV. Each energy had a search for lower electronic states. rev-vdW-DF2's also tested for a magnet, and the other methods have spin only where it found one. Wavenumbers are with the slab held still, so by the reduced mass the stretch of a bond to one of its atoms is too low, by up to about half where that atom is much the lighter. Reactants and products are each at their lowest found, and apart, from runs that aren't among those timed here. For a metal complex that any cycle doses, a whole silane, H2, O2, O3 and N2O, that is only among the forms in which it lands from the gas. Free molecules and solids were relaxed in rev-vdW-DF2 too, in cells and meshes of their own, and each method has one cutoff for them and the slab. Atoms count as bonded within 1.22 times the sum of their covalent radii plus 0.1 Å, and hollows of different stacking aren't told apart.", "search": "The learned potential PET-MAD began 18 scans and 40 guesses with the bonds half made, and refined the lowest, which it also tried at 24 other places. Another learned potential climbed from 32 copies of the lowest tops. DFT tried 4 of the lowest paths, and a lower one may exist. Moves between sites and conformers are taken to be faster than the step. One calculator jumped between all these structures, which is the likely cause of any warning on its trajectory's energy.", "known_errors": ["Against 15 barriers of small molecules on Ru, Rh, Ir and NiAl, derived from measurements (three are those of functionals that match molecular beams, one of them RPBE), the mean absolute error was 0.41 eV (46% of the mean size) in rev-vdW-DF2, 0.50 (55%) in r²SCAN+rVV10, 0.35 (39%) in optB88-vdW and 0.16 (18%) in RPBE. On average rev-vdW-DF2 put the 7 from the gas 0.56 eV (77%) too low, the 5 splittings on the surface 0.29 eV (31%) too low and the 3 recombinations 0.28 eV (22%) too high. In rev-vdW-DF2, 29 differences between them of over 0.2 eV (0.87 on average) were 58% off, and 86% had the right sign. So rev-vdW-DF2 missed our pass mark (0.2 eV and 25%, with differences under 50% off and 85% right in sign). RPBE met it. Trends between faces are barely tested. No measured case had a halogen, a precursor or a large ligand, or was on Mo or a silicide.", "A random 162 steps were searched again on PET-MAD alone, about three times as hard and from another seed. In rev-vdW-DF2 its top was over 0.1 eV lower (about 14% of a typical barrier) in 24, and that much higher in 11. Only 10 of the lower ones were converged saddles that lead to the products, and those were at most 0.5 eV lower.", "As a test of the program alone, VASP made r²SCAN+rVV10 single points on the same structures for 1099 steps of smaller fragments without spin. Its barriers differed from our DFT code's by a mean 0.004 eV (0.6% of their mean size), and by at most 0.03."], "outcome": "The top is a saddle that was converged on DFT's forces, with a negative curvature along its mode. DFT relaxations from its two sides gave the structures before and after it. Those could stop at 0.05 eV/Å, so either may be a shelf and no true minimum. It's the highest point of a path of several stages, not all of which DFT followed. The reactants are still whole on both sides of this saddle, so it only changes how they're bound. A further search went on from there towards the products, and its top lies 0.06 eV lower in rev-vdW-DF2.", "top_above_the_reactants_eV": {"rev-vdW-DF2": 0.78, "r²SCAN+rVV10": 0.83, "optB88-vdW": 0.79, "RPBE": 1.08, "range": "0.30 eV, 34% of their mean size (0.05 eV without RPBE)"}, "top_above_the_free_molecule_eV": {"rev-vdW-DF2": 0.59, "r²SCAN+rVV10": 0.6, "optB88-vdW": 0.52, "RPBE": 1.15, "range": "0.63 eV, 88% of their mean size (0.08 eV without RPBE)", "signs": "agree"}, "reaction_energy_eV": {"rev-vdW-DF2": -0.14, "r²SCAN+rVV10": -0.01, "optB88-vdW": -0.12, "RPBE": 0.07, "range": "0.21 eV, of values near zero (0.13 eV without RPBE)", "signs": "differ, but only by RPBE's"}, "rates": {"about": "By transition-state theory, at kT/h over the highest in free energy of the top and the two sides, with no tunnelling, diffusion or count of equivalent paths. Where two fragments meet, a constant is per site, and is to be multiplied by both coverages. The adsorbate's atoms vibrate harmonically on a rigid slab, with imaginary modes and those under 50 cm⁻¹ raised to that, which understates the entropy of what is loosely bound.", "°C": [200, 300, 400], "forward": {"rev-vdW-DF2_zero_point_change_to_the_top_eV": -0.03, "rev-vdW-DF2_prefactor_over_the_top_at_300_°C_per_s": "3.2e+11", "log10_rate_constant_per_s": {"rev-vdW-DF2": [3.5, 4.9, 5.9], "r²SCAN+rVV10": [3.0, 4.5, 5.6], "optB88-vdW": [3.4, 4.8, 5.8], "RPBE": [0.4, 2.3, 3.7], "range": [3.1, 2.6, 2.2], "range_without_RPBE": [0.5, 0.4, 0.3]}}, "backward": {"rev-vdW-DF2_zero_point_change_to_the_top_eV": 0.02, "rev-vdW-DF2_prefactor_over_the_top_at_300_°C_per_s": "8.0e+11", "log10_rate_constant_per_s": {"rev-vdW-DF2": [1.9, 3.6, 4.8], "r²SCAN+rVV10": [2.8, 4.4, 5.5], "optB88-vdW": [2.1, 3.8, 5.0], "RPBE": [1.1, 2.9, 4.3], "range": [1.7, 1.5, 1.2], "range_without_RPBE": [0.9, 0.8, 0.7]}}, "from_the_gas": {"about": "Of an ideal gas that is trapped at every collision, and then either leaves or takes this step, on 15 sites a nm².", "collisions_per_site_and_s_at_10_Pa": [7900.0, 7200.0, 6600.0], "log10_chance_per_collision": {"rev-vdW-DF2": [-9.7, -8.5, -7.6], "r²SCAN+rVV10": [-9.9, -8.6, -7.7], "optB88-vdW": [-9.1, -7.9, -7.1], "RPBE": [-15.8, -13.5, -11.8], "range": [6.7, 5.6, 4.7], "range_without_RPBE": [0.8, 0.7, 0.6]}}}, "in_rev-vdW-DF2": {"apart": {"SiF4*": "no bond to the slab", "F*": "F to 1 Si", "SiF3*": "Si to 1 Si and 1 Ti"}, "along_the_path": {"before": {"eV_against_the_top_on_the_structures_mesh": -0.77, "parting_F1–Si2_Å": 1.57, "bonded": "no bond to the slab"}, "top": {"eV_against_the_top_on_the_structures_mesh": 0.0, "parting_F1–Si2_Å": 1.71, "bonded": "F to 1 Ti; Si to 1 Si"}, "after": {"eV_against_the_top_on_the_structures_mesh": -0.08, "parting_F1–Si2_Å": 1.82, "bonded": "F to 1 Ti; Si to 1 Si"}}, "at_the_top": {"bonds_to_the_slab_Å": {"F1–Ti(s)": [2.31], "Si2–Si(s)": [2.61]}, "own_bonds_Å": {"F1–Si2": 1.71, "Si2–F3": 1.63, "Si2–F4": 1.6, "Si2–F5": 1.6}, "bader_charge_e": -0.41, "bader_charges_e": {"F1": -0.88, "Si2": 3.01, "F3": -0.85, "F4": -0.83, "F5": -0.86}, "work_function_eV": {"clean": 4.68, "with_it": 5.38}, "d_band_centre_of_the_bonded_atoms_when_clean_eV": 1.13, "largest_move_of_a_slab_atom_Å": 0.22, "wavenumbers_cm-1": "81i 27 43 70 96 130 217 295 318 345 419 546 775 821 900", "structure_Å": "F1 0.00 0.00 1.41; Si2 -1.36 -0.52 2.29; F3 -2.44 -1.66 2.74; F4 -0.52 -0.53 3.65; F5 -2.24 0.82 2.23; Ti(s) -0.17 0.07 -0.90; Si(s) -1.81 -1.79 0.06"}}, "notes": ["SiF4* is taken as it lands from the gas, with no full bond from its Si to the slab. A form with one may be much lower, and may be the one in which it lands on another face."], "run_times": ["a search for a fragment's poses with the learned potential PET-MAD (77 atoms): 365 s on 16 vCPUs (AMD EPYC).", "a search for a step's saddles with the learned potential PET-MAD, 2 runs (77 atoms): 1,155 to 1,992 s each on 16 vCPUs (AMD EPYC).", "rev-vdW-DF2 search for a saddle and its ends in our DFT code, with the learned potential PET-MAD choosing the steps, 3 runs (77 atoms): 755 to 1,131 s each on 16 vCPUs (AMD EPYC).", "rev-vdW-DF2 relaxation of a slab in our DFT code (72 atoms): 25 s on 16 vCPUs (AMD EPYC).", "rev-vdW-DF2 single point on a slab in our DFT code, with a search for lower electronic states, 3 runs (72 to 77 atoms): 14 to 289 s each on 16 vCPUs (AMD EPYC).", "r²SCAN+rVV10 single point on a slab in our DFT code, with a search for lower electronic states, 2 runs (72 to 77 atoms): 85 to 211 s each on 16 vCPUs (AMD EPYC).", "optB88-vdW single point on a slab in our DFT code, with a search for lower electronic states, 2 runs (72 to 77 atoms): 27 to 60 s each on 16 vCPUs (AMD EPYC).", "RPBE single point on a slab in our DFT code, with a search for lower electronic states, 2 runs (72 to 77 atoms): 19 to 46 s each on 16 vCPUs (AMD EPYC).", "searches for saddles and their ends with a learned potential, and not DFT (77 atoms): 25 s on one shared H100.", "rev-vdW-DF2 force constants of an adsorbate by finite differences in our DFT code (77 atoms): 483 s on 16 vCPUs (AMD EPYC)."]}